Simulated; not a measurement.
{"formula": "V3Ir2Ga3", "space_group": "P-62m", "property": "relaxed structure and formation energy", "method": {"name": "r²SCAN", "program": "dft", "known_error": "On magnetic metals in our tests, it missed measured formation enthalpies by 0.08 eV per atom and volumes by 2% on average. Its competing phases and elements may have used any of our builds. Put on one zero, their energies agreed within 0.13 meV per atom in nine of ten, but about one magnetic run in fifty ended in another state."}, "notes": ["A learned potential took the relaxation's first steps, and DFT finished it. No distortion of lower symmetry was looked for, except any that an order of spins or orbitals brings, so the crystal may be unstable against one.", "The values with spin–orbit coupling rest on a further run, with no atom moved and the spins started along c. All the others leave it out.", "The hull is built from a list of measured and predicted phases of these elements, in the same method. Most of those were relaxed by a learned potential and then loosely by DFT, which in a few left the potential's cell as it was.", "In our tests the cohesive energies of 22 transition metals missed by 0.4 eV per atom on average, and a compound carries its elements' errors in proportion.", "The states at the Fermi level are averaged over about 0.1 eV.", "The formation energy is relative to bcc V, fcc Ir and α-Ga.", "Our list of phases has no other structure of this formula, so none was compared.", "r²SCAN can give a metal moments that are too large, or that the real one lacks, and can choose the wrong order."], "structure": {"cell": {"a": 7.011, "c": 2.745}, "sites": [["V", "3f", 0.3788, 0, 0], ["Ir", "2d", "1/3", "2/3", 0.5], ["Ga", "3g", 0.758, 0, 0.5]], "relaxed_in": "r²SCAN", "before_relaxation": {"source": "a calculated one from the Alexandria database", "space_group": "P-62m", "cell": {"a": 7.059, "c": 2.745}, "sites": [["V", "3f", 0.3778, 0, 0], ["Ir", "2d", "1/3", "2/3", 0.5], ["Ga", "3g", 0.7589, 0, 0.5]]}}, "values": {"formation_energy_eV_per_atom": -0.414, "energy_above_hull_meV_per_atom": 89, "cohesive_energy_eV_per_atom": 5.01, "band_gap_eV": 0.0, "states_at_fermi_level_per_eV_per_atom": 0.59, "unenhanced_sommerfeld_coefficient_mJ_per_K2_per_mol_of_atoms": 1.39, "density_g_per_cm3": 10.61, "volume_Å3_per_atom": 14.6, "magnetic_order": "antiferromagnetic", "kind_of_order_is_decided_in_this_method": true, "net_moment_μB_per_formula_unit": 0.0, "formation_energy_with_spin_orbit_eV_per_atom": -0.413, "band_gap_with_spin_orbit_eV": 0.0, "states_at_fermi_level_with_spin_orbit_per_eV_per_atom": 0.61, "dimensions_of_bonding": 3, "is_polar": false, "nearest_neighbours_Å": {"V–Ir": 2.59, "V–Ga": 2.7}, "neighbours": {"V": "4 Ir at 2.59 Å, 6 Ga (4 at 2.70 and 2 at 2.99 Å) and 2 V at 2.74 Å", "Ir": "6 V at 2.59 Å, 3 Ga at 2.71 Å and 2 Ir at 2.74 Å", "Ga": "6 V (4 at 2.70 and 2 at 2.99 Å), 2 Ir at 2.71 Å and 4 Ga (2 at 2.74 and 2 at 2.94 Å)"}, "lowest_mixture_of_other_formulas": [{"formula": "V3Ir", "space_group": "Pm-3n", "share_of_atoms": 0.462, "formation_energy_eV_per_atom": -0.563, "structure_is_from": "the Materials Project"}, {"formula": "Ir4Ga9", "space_group": "I4_1/acd", "share_of_atoms": 0.438, "formation_energy_eV_per_atom": -0.486, "structure_is_by_analogy": true}, {"formula": "V2Ga5", "space_group": "P4/mbm", "share_of_atoms": 0.101, "formation_energy_eV_per_atom": -0.305, "structure_is_from": "the Materials Project"}], "energy_above_that_mixture_meV_per_atom": 89}, "run_times": {"relaxation_and_ground_state": ["The learned potential PET-OMat, first guess at the structure, which DFT may not use (8 atoms): 8 s on 4 vCPUs (Intel Xeon).", "r²SCAN single point, 11 runs: from 6 s (8 atoms, 325 k-points, light settings) to 60 s (8 atoms, 325 k-points, spin-polarised, light settings) on 4 vCPUs (AMD EPYC), summing to 4.3 min.", "r²SCAN single point, 4 runs (16 atoms, spin-polarised): from 29 s (324 k-points, light settings) to 48 s (234 k-points, light settings) on 16 vCPUs, summing to 2.4 min.", "r²SCAN relaxation, 5 runs (spin-polarised): from 13 s (8 atoms, 378 k-points, 6 steps) to 26 s (16 atoms, 189 k-points, 5 steps) on 16 vCPUs (AMD EPYC), summing to 1.7 min.", "r²SCAN single point with band energies (16 atoms, 441 k-points, bands at 106 k-points, spin-polarised): 46 s on 16 vCPUs (AMD EPYC).", "r²SCAN single point with density of states (16 atoms, 96 k-points, 768-point k-mesh for the density of states, spin-polarised): 19 s on 16 vCPUs (Intel Xeon).", "r²SCAN+SOC single point with density of states (16 atoms, 96 k-points, 768-point k-mesh for the density of states): 48 s on 16 vCPUs (AMD EPYC).", "Together these used 1.9 vCPU-hours."]}}